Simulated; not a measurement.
{"formula": "BaAg2S2", "space_group": "P-3m1", "property": "point defect", "of": {"defect": "interstitial S"}, "method": {"name": "r²SCAN supercell at one k-point, searched from several starting structures in PBEsol, corrected for its size, and set against HSE06's band edges", "program": "VASP 6.6.1, with our DFT code for the band edges and the permittivity, and pydefect 0.10.1 for the correction"}, "notes": ["Charges from +2 to −2 were calculated, in a supercell of 50 atoms whose images lie 10.5 Å apart. There, at one mean-value k-point, away from Γ, VASP relaxed 19 defect structures with PBEsol, and then, with r²SCAN, the best at each charge that the defect held. A relaxation stops, often at its first step in the second functional, once it is predicted to gain under 4 meV more in the first or 8 meV in the second, and that gain is counted. One that runs out of steps may have up to 50 meV left. The size correction (after Kumagai and Oba) uses a static permittivity of 13.4 to 15.9 by axis.", "Each charge's spin was chosen at a k-point that splits degenerate levels, and in PBEsol unless another came close there, so a higher one may be the true one. Only its likeliest places were calculated, so a lower one may have been missed. Only the nearest neighbours are listed, so longer bonds may be left out.", "The remaining notes are on the crystal's structure and ground state.", "A real form can lie above another if it is made at high pressure or temperature. DFT can also misrank two forms, as r²SCAN puts rutile above anatase, and hcp Co above bcc.", "r²SCAN puts Cu's and Ag's filled d levels too high, so such a compound's gap is typically 0.6 to 1.1 eV too narrow, and can close."], "caution": "Some of these results are doubtful; see the notes after them.", "structure": {"cell": {"a": 4.385, "c": 7.241}, "sites": [["Ag", "2d", "1/3", "2/3", 0.3764], ["Ba", "1a", 0, 0, 0], ["S", "2d", "1/3", "2/3", 0.7441]], "relaxed_in": "r²SCAN", "starting_structure": "a measured one from the Crystallography Open Database"}, "values": {"host_band_gap_eV": 1.97, "stable_charges": null, "transition_levels": [{"charges": "+1/0", "above_valence_band_eV": null, "below_conduction_band_eV": null}, {"charges": "0/-2", "above_valence_band_eV": 1.73, "below_conduction_band_eV": 0.24}], "formation_energy_with_fermi_level_at_valence_band_top_eV": {"+1": null, "0": 1.35, "-1": 3.26, "-2": 4.81}, "formation_energy_with_fermi_level_in_mid_gap_eV": 1.35, "growth_for_these_energies": {"favours_the_defect": "most", "chemical_potentials_from_elements_at_0_K_eV": {"S": -0.23}, "in_equilibrium_with": ["the phases into which the crystal would decompose, in its place", "solid BaS from the Materials Project", "solid BaAg₈S₅ from the Materials Project", "solid Ba₂Ag₈S₇ from the Materials Project"]}, "opposite_growth": {"chemical_potentials_from_elements_at_0_K_eV": {"S": -0.44}, "in_equilibrium_with": ["the phases into which the crystal would decompose, in its place", "elemental Ag", "solid BaS from the Materials Project", "solid BaAg₈S₅ from the Materials Project"], "adds_to_formation_energy_eV": 0.22}, "unpaired_electrons": {"+1": 1, "0": 0, "-2": 0}}, "ground_state": {"method": "r²SCAN", "program": "our DFT code", "energy_above_hull_meV_per_atom": 26, "magnetic_order": "none"}, "notes_on_the_results": {"notes": ["Aligned by the mean electrostatic potential, HSE06's valence-band top lies 0.47 eV below r²SCAN's, and its conduction-band bottom 0.19 eV above r²SCAN's, whose gap is 1.30 eV with the supercell's settings. Unless it is said below, a deep level stays put while those edges move, so its depth changes by that edge's shift.", "The level (0/−2) takes more than one electron at once (negative U), and there the charge −1 lies 0.18 eV higher.", "At a charge of −2, it has 6 Ag at 2.69 to 2.73 Å and 2 Ba at 3.33 Å. At a charge of 0, it has 1 S at 2.05 Å. At a charge of +1, with one unpaired electron and 40% of the atoms' spin on two S, it has 1 S at 2.04 Å.", "At a charge of +2 it or the atoms near it can rearrange, but the best such structure that was found seems to miss being stable by 0.38 eV (which isn't settled) where it comes nearest: it has 6 Ag at 2.68 to 2.79 Å and 2 Ba at 3.43 Å.", "These energies put the crystal 7 meV per atom above its competing phases of other formulas, which is within the functional's error, so it is taken as level with them, which narrows the chemical potentials' range or fixes them. From its element at 0 K, whatever else that would form, it costs 0.23 eV less.", "The following capture's numbers are only for information, and aren't settled, since the energy of one of its two charges isn't. At a charge of +1 the defect can capture an electron from the conduction-band bottom, which frees 1.49 eV. The atoms then move, by 2.5 amu^½ Å in mass-weighted distance, and give 0.25 eV to phonons, so the emission peaks at 1.24 eV. Of that relaxation, 0.15 eV is the correction for the cell's size, mostly for the ions' polarisation beyond it. The motion and its forces are only those within the cell. By the forces that set off that motion, the phonons' mean energy is 28 meV. That makes the band 0.20 eV wide at half its height in the cold, and 0.28 eV at 300 K. The classical barrier to capture and the Huang–Rhys factor are too sensitive to the small forces that were left on the initial structure to be given. Any error in HSE06's gap passes into these energies. Stiff modes rule the phonons' mean energy, so a Huang–Rhys factor made from it would be a lower bound. In our tests in GaN, this method's emission peaks were 0.15 to 0.9 eV too low.", "That near the conduction-band bottom, and at so high a charge, (0/−2) may not lie in the gap at all, given the error of the correction for the cell's size. Not every starting structure settled in the search for a distortion that traps a hole at a charge of −2, so a lower state at a charge of −1 may have been missed.", "This method gives each carrier all of its band edge's move from r²SCAN to HSE06, or none of it, though a carrier may really take a part. Carriers that several atoms near the defect share are given none, which may leave the calculated state too low at a charge of +2, +1 and −1. So the energy at a charge of +2 or +1 turns on that, and isn't settled. That leaves the list of stable charges and the level (+1/0) unsettled.", "These further numbers aren't settled. At a charge of −1 the search for a trapped hole found one that is bound by 1.63 eV, but without the hole that structure relaxes in PBEsol to 0.15 eV below the counted one at −2. The distortion that traps the hole costs 0.23 eV, so that its light would peak at 0.11 eV.", "These numbers aren't settled, and are only for information. The charges that came out stable are +1, 0 and −2. With the Fermi level at the valence-band top, the formation energy came out at 1.26 eV at a charge of +2 and 0.88 eV at +1. Counted from the valence-band top, the runs put the level (+1/0) at 0.47 eV.", "The remaining notes are on the crystal's structure and ground state.", "The crystal lies 26 meV per atom above another structure of this formula, one from our own calculations in space group R-3."], "on_the_method": {"known_error": "This sort of defect wasn't checked systematically, but donors' levels deeper than 0.1 eV were 0.4 eV from measured ones on average, and anion vacancies' 0.6 eV; formation energies were 0.5 eV off for Schottky and Frenkel pairs, nearly all in halides, and a like calculation of neutral oxygen vacancies was 0.8 eV off."}}, "run_times": {"this_property": ["Our DFT code, r²SCAN single point (5 atoms, 108 k-points): 7 s on 4 vCPUs (Intel Xeon).", "Our DFT code, HSE06 single point (5 atoms, 144 k-points): 25 s on 16 vCPUs (Intel Xeon).", "Our DFT code, r²SCAN single point with band energies (5 atoms, 196 k-points, bands at 4 k-points): 9 s on 4 vCPUs (Intel Xeon).", "Our DFT code, r²SCAN DFPT Γ-point phonons, permittivity and Born charges with their ground state (5 atoms, 240 k-points, further k-points of its own for the field's response): 23 s on 16 vCPUs (AMD EPYC).", "pydefect, finite-size charge corrections, 25 runs: 2 to 8 s each on 4 vCPUs, summing to 72 s.", "Its runs, timed or not, include those on the perfect crystal, and any on an element, but not those behind its hull of competing phases."]}}